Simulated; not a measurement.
{"formula": "Rb2CuBr4", "space_group": "P4/mmm", "property": "Bader charges", "method": {"name": "r²SCAN+U+rVV10 (U = 3 eV on Cu), with Bader's analysis of the density", "program": "our DFT code", "known_error": "In our tests on over 100 crystals, our DFT code's and VASP's mean charges of an element differed by 0.01 e in the median, and by about 0.3 e at most, in perchlorates, where our DFT code's match a calculation with all the electrons."}, "notes": ["A Bader charge is not an oxidation state: in a salt it's usually smaller, and in an alloy it also counts how the atoms share the space.", "Our own script averages the atoms' charges, and gives any maximum of the density on a bond between two like atoms of a non-metal or metalloid to those atoms.", "The remaining notes are on the crystal's structure and ground state.", "In our tests on five chlorides and bromides, the gap in r²SCAN with a U was up to 1.5 eV too narrow.", "r²SCAN+U+rVV10 can choose the wrong magnetic order, or give one to a crystal that really has none."], "structure": {"cell": {"a": 7.55, "c": 4.424}, "sites": [["Rb", "2e", 0, 0.5, 0.5], ["Cu", "1a", 0, 0, 0], ["Br", "4j", 0.2276, 0.2276, 0]], "relaxed_in": "r²SCAN+U+rVV10 (U = 3 eV on Cu)", "starting_structure": "a calculated one, made by putting other elements into a structure from the Materials Project or the Crystallography Open Database and relaxing it with the learned potential PET-OMat"}, "values": {"mean_charges_e": {"Rb": 0.85, "Cu": 0.76, "Br": -0.61}, "mean_basin_volumes_Å3": {"Rb": 27.7, "Cu": 17.6, "Br": 39.6}}, "ground_state": {"method": "r²SCAN+U+rVV10", "program": "our DFT code", "energy_above_hull_meV_per_atom": 19, "magnetic_order": "antiferromagnetic"}, "notes_on_the_results": {"notes": ["The basins leave out 8% of the cell, where the density is under 0.001 electrons per bohr³.", "The remaining notes are on the crystal's structure and ground state.", "Another structure of this formula, one built by analogy in space group Cmce, lies 14 meV per atom below the crystal."]}, "run_times": {"this_property": ["Our DFT code, r²SCAN+U+rVV10 single point with Bader charges (14 atoms, 96 k-points, spin-polarised): 38 s on 16 vCPUs (AMD EPYC)."]}}